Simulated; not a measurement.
{"reaction": "[Ru(C₃H₄N₂)(H₂O)₅]³⁺ + C₃H₄N₂ ⇌ [Ru(C₃H₄N₂)₂(H₂O)₄]³⁺ + H₂O", "what": "Binding of C₃H₄N₂, to give Ru(III) with 2 × imidazole, at a net charge of +3", "ligand": {"name": "imidazole", "as_a_neutral_molecule": "C₃H₄N₂", "SMILES_without_its_movable_protons,_and_with_its_donors_numbered": "c1c[n-:1]c[n:2]1"}, "about": "An equilibrium in water at 25 °C and infinite dilution, of the sort that decides what wet etches, cleans and polishes dissolve and keep in solution. A complex here has one central atom, and is given in its lowest form found, with whatever number of bound waters that has. Ions and ligands are crossed to fill series, so many of these species would really precipitate, polymerise or react further, or form too slowly to be seen, and none of that is considered.", "series": ["Binding of C₃H₄N₂, to give M(III) with 2 × imidazole, at a net charge of +3", "Binding of L, with a charge of 0, to give Ru(III) with 2 × L, at a net charge of +3", "Binding of C₃H₄N₂, to give Ru(III) with n × imidazole, at a net charge of +3"], "method": {"solvent": "There are two models of the water, both inside a continuum. The fuller one gives each solute 12 explicit outer waters, beyond any that are bound to its centre. The other has no outer waters. The continuum has no hydrogen bonds, and hydrates small or highly charged ions too weakly, so without outer waters a reaction that neutralises charge is often too favourable by many powers of ten.", "structures": "The learned potential OrbMol-v2, with a cheap continuum and corrections from DFT, searched the number of bound waters, the donors, the protons' places, the shape and the conformation. The lowest forms were then relaxed in B3LYP-D4 by PySCF, in C-PCM water with SMD's radii, with def2-SVP on H to F, def2-TZVP on heavier atoms (less the main groups' f functions), and diffuse functions on N, chalcogens and halogens. They were ranked by their free energy in ωB97M-V, the main method, less 8 kJ/mol for each bound water, which is our estimate of its gain from outer waters. The lowest was given outer waters, as were any close second and any likely form with one or two more bound waters, which may last only among outer ones. The lowest of those was then taken, by that method and the potential's vibrations, or by DFT's own where those were in doubt. It's used in every method. The model with no outer waters uses the form from which that cluster was begun, which needn't be its own lowest. Except under its clusters, a species is described below as it is with no outer waters.", "outer_waters": "The learned potential searched about 250 arrangements of the outer waters on that form, and B3LYP-D4 relaxed the whole of the likeliest cluster in which the solute keeps its protons and ligands. Its vibrations are from one-sided differences of DFT's forces, less the potential's estimate of their anharmonic error. A solute X has the chemical potential of X(H₂O)₁₂, less that of (H₂O)₁₂ at a twelfth of the liquid's concentration. One minimum so stands for the liquid's many arrangements. Bound waters may come off as it relaxes, which leaves more than 12 outer ones, and those further ones are subtracted at water's own chemical potential. The solute's conformation isn't searched again among the waters, so it may keep an inner hydrogen bond that they would really open. A free ligand, or an ion with only water's ligands, usually has the mean of two or three independent searches. Any CCSD(T) value with outer waters is ωB97M-V's, plus what CCSD(T) changes in the reaction without them, in which each proton is for this counted as H₃O⁺ less H₂O. There is none if a species has another form among the waters.", "free_energies": "All methods share the terms for nuclear motion: a rigid rotor with B3LYP-D4's unscaled harmonic vibrations, from differences of its forces, with Grimme's free-rotor entropy for modes under about 100 cm⁻¹. Small imaginary wavenumbers, which waters' nearly free turns often give, count as real. The terms include the spin's multiplicity and the symmetry number, which for a complex and its clusters is that of its donors on the nearest ideal polyhedron, halved if it's chiral and its ligand isn't. A linear complex has the whole molecule's, if that is larger. Other forms, conformers and orbital degeneracy aren't counted. Solutes are at 1 mol/L, and water is the pure liquid.", "energies": "Final energies are single points by PySCF, in the def2-TZVPD basis with density fitting, in SMD's continuum of water at 25 °C, with SMD18's radii for Br and I and at least 2 Å for each metal. Elements past Kr have def2's scalar-relativistic core potentials, and there is no other relativity, no spin–orbit coupling and no counterpoise correction. The second continuum is C-PCM, with 1.2 times the van der Waals radii (1.32 Å for H, and at least 2.4 Å for metals) and no surface tensions. The values in a vacuum are on the same structures. There most ions with two or more negative charges don't bind their last electrons, which only the basis holds in. Open shells are unrestricted. Several fillings of the centre's open shell were tried where its levels lie close.", "water": "With outer waters, a water molecule's chemical potential is the step from (H₂O)₁₂ to (H₂O)₁₃, by the means of about 16 searches of each. Without them, it's that of one molecule in the continuum, at 55.34 mol/L.", "properties": "Charges, spins and Wiberg's bond orders are of ωB97M-V's orbitals in SMD, in intrinsic atomic orbitals that are built on the free atoms' Hartree–Fock orbitals. The frontier levels are that calculation's too, where the lowest empty one is often a diffuse state, and the dipole is about the centre of mass.", "tests": "Of 464 species that were searched again with twice the starts, 13 came out over 14 kJ/mol lower with outer waters, which is 2.5 powers of ten in a constant, and 13 as much higher. The largest fall was 25 kJ/mol. Of 925 searches of outer waters on ions that had several, 1 ended over 25 kJ/mol above their middle one, or the lower of two. Such a stray is left out, but wouldn't be noticed in a complex with a ligand, which nearly always has only one. In 189 reactions with no outer waters, ωB97M-V/def2-QZVPPD was 2.9 kJ/mol from the main method on average (4.2% of their free energies' mean size). In 189 reactions with no outer waters, ωB97M-V by Psi4 was 0.9 kJ/mol from the main method on average (1.3% of their free energies' mean size).", "runs": "The runs below include those on rival forms, whose warnings needn't apply to the forms that are used."}, "results": [{"model": "with 12 outer waters", "equation": "[Ru(C₃H₄N₂)(H₂O)₅]³⁺ + C₃H₄N₂ ⇌ [Ru(C₃H₄N₂)₂(H₂O)₄]³⁺ + H₂O", "known_error": "Against 553 binding constants that were measured, or follow from measured constants, ωB97M-V's values with 12 outer waters were 2.5 powers of ten off on average (50% of their mean size), with a mean error of +1.8. The other methods' average misses were: PBE0-D3(BJ) 3.3, r²SCAN-D4 2.9, CCSD(T) 2.5 (on 131). Between like-charged cases that differ only in the ion or the ligand, the 2741 changes were off by 67% of their measured mean size, and 92% of the 1754 of a power of ten or more had the right sign. Within one oxidation state, the 2708 changes were off by 67% of their measured mean size, and 92% of the 1736 of a power of ten or more had the right sign. The check of ωB97M-V, whose marks were 2 powers of ten, 50% and 85%, was missed. For the 270 with a ligand that we class, like this one, as binding by one donor, the mean error was +0.3, with a standard deviation of 1.9. For the 24 with this ligand, the mean error was +1.0, with a standard deviation of 1.2. Too few have this case's charges or this ion to give an error for those.", "scatter": "Independent searches of one solute's outer waters scatter by about 6 kJ/mol, which here is a standard deviation of about 1.5 in the value.", "log₁₀ K of binding": {"ωB97M-V": 9.6, "PBE0-D3(BJ)": 9.2, "r²SCAN-D4": 9.3}, "agreement": "The 3 methods agree in sign, and span 0.4, or 4% of ωB97M-V's value. They share the structures and the model of the water, whose errors aren't in that spread."}, {"model": "with no outer waters", "equation": "[Ru(C₃H₄N₂)(H₂O)₅]³⁺ + C₃H₄N₂ ⇌ [Ru(C₃H₄N₂)₂(H₂O)₄]³⁺ + H₂O", "known_error": "Against 553 binding constants that were measured, or follow from measured constants, ωB97M-V's values with no outer waters were 9.3 powers of ten off on average (185% of their mean size), with a mean error of +9.3. The other methods' average misses were: PBE0-D3(BJ) 10.0, r²SCAN-D4 10.1, LC-ωPBE-D3(BJ) 10.4, CCSD(T) 9.1 (on 188). Between like-charged cases that differ only in the ion or the ligand, the 2741 changes were off by 121% of their measured mean size, and 93% of the 1754 of a power of ten or more had the right sign. Within one oxidation state, the 2708 changes were off by 120% of their measured mean size, and 93% of the 1736 of a power of ten or more had the right sign. The check of ωB97M-V, whose marks were 2 powers of ten, 50% and 85%, was missed. For the 270 with a ligand that we class, like this one, as binding by one donor, the mean error was +6.9, with a standard deviation of 5.1. For the 24 with this ligand, the mean error was +1.2, with a standard deviation of 1.1. Too few have this case's charges or this ion to give an error for those.", "log₁₀ K of binding": {"ωB97M-V": 11.2, "PBE0-D3(BJ)": 12.2, "r²SCAN-D4": 11.9, "LC-ωPBE-D3(BJ)": 12.4}, "agreement": "The 4 methods agree in sign, and span 1.2, or 11% of ωB97M-V's value. They share the structures and the model of the water, whose errors aren't in that spread.", "in_another_continuum": {"ωB97M-V in C-PCM": 13.8}}], "free_energy's_parts_kJ_per_mol": {"ωB97M-V energy in a vacuum": -239.7, "ωB97M-V SMD solvation": 157.0, "B3LYP-D4 nuclear motion, with spin and symmetry": 18.7, "total with no outer waters": -64.0, "ωB97M-V change to the model with outer waters": 9.5, "total with 12 outer waters": -54.5}, "species": [{"species": "[Ru(C₃H₄N₂)(H₂O)₅]³⁺", "spin": "doublet", "spins_tried": ["doublet"], "ωB97M-V_⟨S²⟩": 0.753, "coordination_number": 6, "shape": "octahedral", "opposite_each_other": ["H₂O and H₂O", "H₂O and H₂O", "H₂O and ring N of C₃H₄N₂"], "bonds_to_the_centre": [{"donor": "ring N of C₃H₄N₂", "B3LYP-D4_lengths_Å": [2.0], "ωB97M-V_bond_orders": [0.57]}, {"donor": "H₂O", "B3LYP-D4_lengths_Å": [2.037, 2.039, 2.084, 2.094, 2.095], "ωB97M-V_bond_orders": [0.4, 0.4, 0.32, 0.34, 0.34]}], "ωB97M-V_charges_e": {"Ru": 1.4, "C₃H₄N₂": 0.41, "H₂O, on average": 0.24}, "ωB97M-V_spin_on_the_centre": 0.92, "the_ligands'_movable_protons_are_on": {"ring N": 1}, "most_positive_proton": {"on": "O", "ωB97M-V_charge_e": 0.457, "B3LYP-D4_bond_length_Å": 0.975}, "ωB97M-V_levels_eV": {"highest filled": -9.731, "lowest empty": -1.835}, "ωB97M-V_dipole_D": 9.52, "ωB97M-V_SMD_solvation_energy_kJ_per_mol": -1806.8, "B3LYP-D4_zero_point_energy_kJ_per_mol": 534.5, "symmetry_number": 4, "searched": {"relaxations by the learned potential": 704, "constitutions ranked by DFT": 12, "forms that DFT began to relax": 10}, "its_clusters_with_outer_waters": [{"hydrogen_bonds_given_to_the_outer_waters": 10, "hydrogen_bonds_taken_from_them": 1, "ωB97M-V_charge_on_them_e": 0.78, "B3LYP-D4_bonds_to_the_centre_Å": {"ring N of C₃H₄N₂": [2.014], "H₂O": [2.034, 2.053, 2.071, 2.097, 2.109]}, "ωB97M-V_chemical_potential_less_that_with_no_outer_waters_kJ_per_mol": -80.5}]}, {"species": "C₃H₄N₂", "spin": "singlet", "the_ligands'_movable_protons_are_on": {"ring N": 1}, "most_positive_proton": {"on": "N", "ωB97M-V_charge_e": 0.364, "B3LYP-D4_bond_length_Å": 1.018}, "ωB97M-V_most_negative_donor's_charge_e": -0.49, "ωB97M-V_levels_eV": {"highest filled": -8.855, "lowest empty": 1.302}, "ωB97M-V_dipole_D": 5.42, "ωB97M-V_SMD_solvation_energy_kJ_per_mol": -39.2, "B3LYP-D4_zero_point_energy_kJ_per_mol": 186.9, "symmetry_number": 1, "searched": {"relaxations by the learned potential": 132, "constitutions ranked by DFT": 1, "forms that DFT began to relax": 1}, "its_clusters_with_outer_waters": [{"hydrogen_bonds_given_to_the_outer_waters": 1, "hydrogen_bonds_taken_from_them": 1, "ωB97M-V_charge_on_them_e": -0.06, "ωB97M-V_chemical_potential_less_that_with_no_outer_waters_kJ_per_mol": 12.3}, {"hydrogen_bonds_given_to_the_outer_waters": 1, "hydrogen_bonds_taken_from_them": 2, "ωB97M-V_charge_on_them_e": -0.07, "ωB97M-V_chemical_potential_less_that_with_no_outer_waters_kJ_per_mol": 14.3}, {"hydrogen_bonds_given_to_the_outer_waters": 1, "hydrogen_bonds_taken_from_them": 2, "ωB97M-V_charge_on_them_e": -0.08, "ωB97M-V_chemical_potential_less_that_with_no_outer_waters_kJ_per_mol": 11.4}]}, {"species": "[Ru(C₃H₄N₂)₂(H₂O)₄]³⁺", "spin": "doublet", "spins_tried": ["doublet"], "ωB97M-V_⟨S²⟩": 0.754, "coordination_number": 6, "shape": "octahedral", "opposite_each_other": ["H₂O and H₂O", "H₂O and ring N of C₃H₄N₂", "H₂O and ring N of C₃H₄N₂"], "bonds_to_the_centre": [{"donor": "ring N of C₃H₄N₂", "B3LYP-D4_lengths_Å": [2.004, 2.006], "ωB97M-V_bond_orders": [0.55, 0.55]}, {"donor": "H₂O", "B3LYP-D4_lengths_Å": [2.092, 2.095, 2.102, 2.103], "ωB97M-V_bond_orders": [0.31, 0.31, 0.33, 0.33]}], "ωB97M-V_charges_e": {"Ru": 1.33, "C₃H₄N₂, on average": 0.4, "H₂O, on average": 0.22}, "ωB97M-V_spin_on_the_centre": 0.92, "the_ligands'_movable_protons_are_on": {"ring N": 2}, "most_positive_proton": {"on": "O", "ωB97M-V_charge_e": 0.45, "B3LYP-D4_bond_length_Å": 0.973}, "ωB97M-V_levels_eV": {"highest filled": -9.649, "lowest empty": -1.831}, "ωB97M-V_dipole_D": 8.58, "ωB97M-V_SMD_solvation_energy_kJ_per_mol": -1658.2, "B3LYP-D4_zero_point_energy_kJ_per_mol": 662.0, "symmetry_number": 2, "searched": {"relaxations by the learned potential": 880, "constitutions ranked by DFT": 10, "forms that DFT began to relax": 16}, "B3LYP-D4_harmonic_wavenumbers_cm⁻¹": "36 43 48 93 103 107 125 145 172 181 190 192 210 219 220 236 239 263 285 305 314 374 398 429 448 490 508 620 621 637 653 658 673 692 696 745 756 760 783 837 869 870 893 896 925 926 927 977 979 1075 1077 1102 1106 1137 1143 1210 1214 1285 1287 1365 1366 1462 1466 1531 1545 1590 1591 1592 1603 1622 1643 3284 3284 3295 3296 3302 3302 3583 3585 3704 3708 3710 3715 3776 3777 3788 3793", "B3LYP-D4_atoms_Å": "Ru 0.000 0.000 0.000; C 3.193 -0.484 2.659; C 2.075 -0.937 2.015; N 1.609 0.080 1.195; C 2.428 1.127 1.343; N 3.391 0.809 2.216; H 3.853 -0.956 3.381; H 1.573 -1.897 2.080; H 2.344 2.084 0.835; C -2.562 -1.365 3.013; C -1.933 -1.506 1.807; N -1.167 -0.372 1.586; C -1.328 0.437 2.641; N -2.161 -0.142 3.512; H -3.248 -2.012 3.551; H -1.980 -2.320 1.090; H -0.853 1.404 2.783; O -1.653 -0.090 -1.279; O 0.281 -2.068 -0.257; O -0.284 2.067 0.256; O 1.217 0.356 -1.668; H -1.216 2.341 0.181; H 1.151 -2.299 -0.628; H -2.231 -0.871 -1.218; H 1.289 1.265 -2.008; H 4.150 1.428 2.500; H -2.447 0.264 4.404; H -2.232 0.691 -1.319; H -0.373 -2.479 -0.850; H 0.200 2.613 -0.388; H 1.094 -0.228 -2.436", "its_clusters_with_outer_waters": [{"hydrogen_bonds_given_to_the_outer_waters": 9, "hydrogen_bonds_taken_from_them": 2, "ωB97M-V_charge_on_them_e": 0.68, "B3LYP-D4_bonds_to_the_centre_Å": {"ring N of C₃H₄N₂": [2.013, 2.019], "H₂O": [2.086, 2.09, 2.105, 2.114]}, "ωB97M-V_chemical_potential_less_that_with_no_outer_waters_kJ_per_mol": -67.4}], "the_first_cluster's_B3LYP-D4_atoms_Å": "Ru 0.000 0.000 0.000; C 3.486 0.481 2.279; C 2.448 -0.272 1.802; N 1.670 0.536 0.989; C 2.232 1.750 0.980; N 3.328 1.744 1.745; H 4.310 0.234 2.942; H 2.200 -1.313 1.981; H 1.866 2.614 0.433; C -1.913 -1.292 3.509; C -1.315 -1.525 2.301; N -0.937 -0.306 1.762; C -1.297 0.644 2.629; N -1.885 0.076 3.690; H -2.350 -1.963 4.243; H -1.135 -2.461 1.785; H -1.137 1.712 2.510; O -1.730 -0.557 -1.025; O 0.623 -2.010 0.029; O -0.614 2.023 -0.008; O 0.959 0.290 -1.834; H -1.604 2.135 0.068; H 1.529 -2.138 -0.382; H -1.652 -1.456 -1.453; H 0.615 1.085 -2.329; H 3.956 2.557 1.903; H -2.249 0.581 4.496; H -2.076 0.108 -1.691; H 0.017 -2.548 -0.536; H -0.386 2.441 -0.869; H 0.965 -0.500 -2.445; O -0.219 2.479 -2.693; H 0.010 3.145 -3.357; H -1.154 2.194 -2.858; O -1.057 -2.938 -1.883; H -1.554 -3.766 -2.094; H -0.380 -2.792 -2.580; O -4.665 1.055 -4.377; H -4.884 0.127 -4.556; H -4.463 1.431 -5.249; O -3.264 2.283 0.027; H -3.665 1.442 0.367; H -3.696 3.013 0.496; O 4.681 -4.274 -0.309; H 4.435 -4.624 0.562; H 4.723 -5.057 -0.882; O 2.932 -2.359 -1.214; H 3.565 -3.045 -0.893; H 3.417 -1.501 -1.260; O -2.673 1.402 -2.539; H -3.390 1.268 -3.207; H -3.073 1.876 -1.779; O -4.013 -0.240 0.668; H -4.810 -0.537 0.203; H -3.266 -0.552 0.116; O 5.080 3.892 2.215; H 5.518 4.224 1.415; H 4.666 4.677 2.608; O -2.495 -5.213 -2.342; H -3.044 -5.192 -3.142; H -1.956 -6.014 -2.438; O 1.144 -1.985 -3.229; H 1.478 -1.986 -4.139; H 1.888 -2.299 -2.659; O 3.801 0.236 -1.475; H 4.244 0.411 -2.319; H 2.859 0.451 -1.634"}], "run_times": ["a search by a learned potential (OrbMol-v2, with a cheap continuum), with single points by B3LYP-D4 in C-PCM water in PySCF, 4 runs (3 to 25 atoms): 18 to 437 s each on 8 vCPUs (AMD EPYC, Intel Xeon).", "relaxation of the likeliest forms by B3LYP-D4 in C-PCM water, in PySCF, 4 runs (25 to 31 atoms): 1,076 to 3,422 s each on 16 vCPUs (AMD EPYC).", "a search by a learned potential (OrbMol-v2, with a cheap continuum), with single points and forces by B3LYP-D4 in C-PCM water in PySCF, 2 runs (25 atoms): 500 to 565 s each on 8 vCPUs (AMD EPYC).", "relaxation of the likeliest forms by B3LYP-D4 in C-PCM water, in PySCF, 2 runs (3 to 9 atoms): 17 to 33 s each on 4 vCPUs (AMD EPYC).", "vibrations by B3LYP-D4 in C-PCM water, in PySCF, 2 runs (3 to 9 atoms): 5 to 77 s each on 4 vCPUs (AMD EPYC).", "def2-TZVPD single points in PySCF, in four functionals in SMD water, and in ωB97M-V also in C-PCM and a vacuum, 6 runs (3 to 25 atoms): 11 to 1,190 s each on 4 vCPUs (AMD EPYC, Intel Xeon).", "vibrations by B3LYP-D4 in C-PCM water, in PySCF (25 atoms): 810 s on 16 vCPUs (AMD EPYC).", "a search of outer waters by a learned potential (OrbMol-v2, with a cheap continuum), 5 runs (45 to 67 atoms): 651 to 821 s each on 32 vCPUs (AMD EPYC, Intel Xeon).", "relaxation with outer waters by B3LYP-D4 in C-PCM water, in PySCF, 2 runs (61 to 67 atoms): 1,491 to 2,169 s each on 32 vCPUs (AMD EPYC).", "vibrations with outer waters by B3LYP-D4 in C-PCM water, in PySCF, 14 runs (45 to 67 atoms): 1,220 to 3,991 s each on 32 vCPUs (AMD EPYC, Intel Xeon).", "def2-TZVPD single points in PySCF, in three functionals in SMD water, 2 runs (61 to 67 atoms): 1,460 to 1,549 s each on 32 vCPUs (AMD EPYC, Intel Xeon).", "relaxation with outer waters by B3LYP-D4 in C-PCM water, in PySCF, 3 runs (45 atoms): 362 to 389 s each on 16 vCPUs (AMD EPYC, Intel Xeon).", "def2-TZVPD single points in PySCF, in three functionals in SMD water, 3 runs (45 atoms): 519 to 800 s each on 16 vCPUs (AMD EPYC, Intel Xeon).", "a search by a learned potential (OrbMol-v2, with a cheap continuum), with single points by B3LYP-D4 in C-PCM water in PySCF, 2 runs (31 atoms): 474 to 513 s each on 16 vCPUs (AMD EPYC, Intel Xeon).", "a search by a learned potential (OrbMol-v2, with a cheap continuum), with single points and forces by B3LYP-D4 in C-PCM water in PySCF, 2 runs (34 atoms): 1,098 to 1,316 s each on 16 vCPUs (AMD EPYC).", "def2-TZVPD single points in PySCF, in four functionals in SMD water, and in ωB97M-V also in C-PCM and a vacuum, 4 runs (31 atoms): 1,125 to 1,465 s each on 8 vCPUs (AMD EPYC, Intel Xeon).", "vibrations by B3LYP-D4 in C-PCM water, in PySCF (31 atoms): 1,337 s on 32 vCPUs (AMD EPYC)."]}